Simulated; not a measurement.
{"property": "capture of carriers at a defect's level", "host": "α-quartz SiO₂", "formula": "SiO2", "space_group": "P3_221", "defect": "Ge on a site of Si next to a vacancy of O", "symbol": "Ge_Si–v_O", "level": "(-1/-2)", "series": ["Capture at the levels of Ge_Si–v_O in α-quartz SiO₂", "Capture at the (-1/-2) level of Ge_Si in α-quartz SiO₂, alone and with a neighbouring defect", "Capture at the (-1/-2) level of v_O in α-quartz SiO₂, alone and with a neighbouring defect"], "method": "Every value is calculated by DFT, and not measured, in our plane-wave PAW DFT code. Each is under its method's name: the screened hybrid HSE06; DD-r²SCAN, which is r²SCAN with a share of 1/ε∞ = 0.417 of unscreened exact exchange; the middle-range hybrid HISS; or plain r²SCAN, whose gap is too narrow. The cell has 144 sites, on r²SCAN's lattice, with one mean-value k-point and smooth cutoffs centred on 510 eV (HSE06 and HISS) and 540 eV (DD-r²SCAN and r²SCAN). Each charge's start came from a search of many sites, shapes and spins in r²SCAN and HSE06, on an earlier build. HSE06 relaxed those starts. To find two states that a downhill path joins, one charge's structure is then given the other charge and relaxed. Each method relaxed both states at those spins, and followed each along the line through the minima, with closed shells kept unpolarised. Lower electronic states were searched for at both minima's structures, and not at the other points. The points take a looser SCF tolerance than the default, which moved a test's energy by under 0.2 meV. Where the carrier leaves its orbital on the defect, the difference of the two curves is extended as a straight line. Levels have Kumagai and Oba's correction (Phys. Rev. B 89, 195205), and count from that method's own band edges. The ions beyond the cell are added, as a second vibration that a point charge displaces, to the relaxation energies, Huang–Rhys factors, light, barriers and cross-sections. Cross-sections follow Alkauskas, Yan and Van de Walle (Phys. Rev. B 90, 075202), on each method's anharmonic curves. All take HSE06's electron–phonon coupling with the bands within 26 meV of the edge, uncorrected for the cell's charge, and a point charge's Sommerfeld factor at HSE06's harmonic mean mass. That analysis is by our own code. There is no spin–orbit coupling, dispersion term, vibrational entropy or narrowing of the gap by vibrations.", "lab_check": {"result": "This kind missed most of the marks that were set before it was compared with measurements. Only its levels passed. The figures are HSE06's, mostly for Si, Ge and GaN, and no gate oxide or silicon nitride was checked.", "levels": "Passed in HSE06 and DD-r²SCAN, and missed in the other two. 55 of 57 were found, and missed by 0.13 eV on average (10% of the gap), and by up to 0.67. DD-r²SCAN's missed by 0.13, HISS's by 0.18 and r²SCAN's by 0.28. Differences within a host missed by 0.14 eV, which is 90% of their mean size, though those over 0.2 eV had the right sign in 93% of pairs. The only three in oxides (Ga₂O₃ and ZnO) were all about 0.4 eV too shallow (34 to 71% of their depth). HSE06's gaps of GaN and AlN are 8% too narrow, and the other hybrids' 5 to 16% too wide. Oxides' gaps may be further off.", "relaxation_energies": "Missed. 20 were too large by 0.17 eV on average (53% of the measured mean), as an offset and not a factor, and the other hybrids' were larger still. In GaN about 0.07 eV of that comes from how the measured ones are defined. Changes within a host were good to 28%, and those over 0.1 eV had the right sign in 96% of pairs. Ten phonon energies were 37% too low, largely as they leave out the ions beyond the cell.", "light": "Missed. All 16 energies were too low, by 0.45 eV on average (17%; DD-r²SCAN's missed by 12% and HISS's by 11%) and by up to 1.3 in ZnO, though changes over 0.2 eV within a host all had the right sign. Ten widths in GaN were within 11% on average, but their order was unreliable.", "cross_sections": "Missed badly. 30 of 44 got a value. The 16 that release under three times their relaxation energy were off by a median factor of 10, and by up to 10⁵. The other 14 were off by a median factor of about 6,000, and by up to 10¹⁰ or more, nearly all too low, as were all 7 at attractive centres.", "barriers": "Missed. The cross-sections' own had a value for only 11, which missed by 0.02 eV on average, or as much as their size. Of the 16 classical barriers on the curves, 8 were under 0.1 eV, and the rest were 0.12 to 2.3 eV. So a high barrier or a small cross-section here doesn't show that the real capture is slow."}, "known_error": "A random sample, of 69 levels of 25 defects, was repeated in HSE06 in a cell about twice as large, at one k-point. In gaps over 2 eV the levels moved by 0.3% of the gap on average, the relaxation energies by 1.5% of their mean and the barriers by 5% of theirs. In narrower gaps those were 1.3%, 7% and 27%, the last mostly in a few cases. Cross-sections typically moved under twofold, but at worst by over 10⁵ (in Ge). By the later, fuller set of those repeats, about one in nine distances between the minima, and one in seven Huang–Rhys factors, moved by 10% or more. Searching 26 crossings in all coordinates changed their barriers by about 20% of their mean, and lowered 5 by over 0.1 eV. In a small cell, VASP's HSE06 repeated 172 sums of the two relaxation energies to 0.3% of their mean in the wider gaps, and to 0.5% in the narrower. In one more it ended in another electronic state, and was 55% higher. A barrier that rests on an extended curve is rough. Searching 61 defects again, with three times the random moves, found a lower state at 7 of their 183 stable charges (4%).", "definitions": "Q is the mass-weighted distance along the straight line from the higher charge's minimum (x = 0) to the lower's (x = 1). A charge's relaxation energy is its energy at the other's structure above its own minimum. Its phonon energy is from the cell's curvature along Q about that minimum, and its Huang–Rhys factor counts the phonons in its relaxation. A barrier on the curves is the least classical energy at which the two states meet, with the carrier at its band's edge. Tunnelling or a crossing off the line can make a real activation energy far lower, and a repulsive centre's field adds to it. Marcus's is (released − λ)²/4λ, for the mean relaxation energy λ, where the two are within twofold. A capture is inverted if it releases more than the final charge's relaxation energy. Light's energies are vertical ones, between the level and that band's edge. They're given where they lie in the gap and both charges keep the carrier on the defect, and don't show that it glows. A width is at half height, for a Gaussian. It takes one vibration along the line for all those in the cell, and so is narrower than they would give wherever soft and stiff ones both take part. A cross-section is for direct capture by many phonons alone, into one final structure, and is the coefficient over √(3kT/m), with the density-of-states mass. It leaves out capture through excited or hydrogen-like states, other vibrations, Auger capture and light, so a real one can be far larger. The carrier is taken to be in its band, though many oxides trap holes by themselves. A host's atom between the sites, with an empty site beside it, has sometimes just swung aside by about 1 Å, with its bonds whole. A small v is a vacancy.", "notes_with_values_in_HSE06_unless_they_name_another_method": ["Some of these results are doubtful; see the notes after them."], "band_gap_eV": {"HSE06": 7.82, "DD-r²SCAN": 10.58, "HISS": 8.97, "r²SCAN": 6.61}, "level_above_valence_band_eV": {"HSE06": 7.29, "DD-r²SCAN": 9.32, "HISS": 8.2, "r²SCAN": 6.42}, "distance_between_the_minima_u½Å": {"HSE06": 4.15, "DD-r²SCAN": 5.25, "HISS": 4.52, "r²SCAN": 3.96}, "longest_move_of_an_atom_Å": {"HSE06": 0.41, "DD-r²SCAN": 0.58, "HISS": 0.46, "r²SCAN": 0.39}, "part_of_each_relaxation_energy_from_ions_beyond_the_cell_eV": 0.33, "states": [{"charge": -1, "net_spin_μB": 1, "structure_in_HSE06": "One Ge lies 0.50 Å from a 4-fold site of Si, with 3 O at 1.84 to 1.87 Å and 1 Si at 2.62 Å. A 2-fold site of O is empty, 1.18 Å from the Ge.", "relaxation_energy_eV": {"HSE06": 1.44, "DD-r²SCAN": 1.57, "HISS": 1.54, "r²SCAN": 1.38}, "phonon_energy_meV": {"HSE06": 23, "DD-r²SCAN": 20, "HISS": 22, "r²SCAN": 23}, "Huang_Rhys_factor": {"HSE06": 51.0, "DD-r²SCAN": 66.0, "HISS": 58.0, "r²SCAN": 48.0}}, {"charge": -2, "net_spin_μB": 0, "structure_in_HSE06": "One Ge lies 0.61 Å from a 4-fold site of Si, with 3 O at 1.92 to 2.00 Å. A 2-fold site of O is empty, 1.24 Å from the Ge.", "relaxation_energy_eV": {"HSE06": 1.48, "DD-r²SCAN": 1.64, "HISS": 1.61, "r²SCAN": 1.35}, "phonon_energy_meV": {"HSE06": 25, "DD-r²SCAN": 23, "HISS": 25, "r²SCAN": 26}, "Huang_Rhys_factor": {"HSE06": 48.0, "DD-r²SCAN": 60.0, "HISS": 55.0, "r²SCAN": 42.0}}], "electron_capture": {"reaction": "Ge_Si–v_O(-1) + e⁻ → Ge_Si–v_O(-2)", "centre": "repulsive", "energy_released_eV": {"HSE06": 0.53, "DD-r²SCAN": 1.26, "HISS": 0.77, "r²SCAN": 0.18}, "barrier_on_the_curves_eV": {"DD-r²SCAN": 0.03}, "Marcus's_barrier_eV": {"HSE06": 0.15, "DD-r²SCAN": 0.02, "HISS": 0.1, "r²SCAN": 0.26}, "absorbed_light_that_frees_the_carrier_eV": {"HSE06": 1.97, "DD-r²SCAN": 2.83, "HISS": 2.31, "r²SCAN": 1.57}, "doubts_on_the_cross_section": "A point charge overstates the repulsion of so heavy or weakly screened a carrier.", "direct_multiphonon_cross_section_at_300_K_cm²": {"HSE06": 3.7e-23, "HISS": 2.2e-22, "r²SCAN": "under 1e-24"}, "its_range_among_the_hybrids_in_decades": 0.8, "in_HSE06": {"coupling_eV_per_u½Å": 0.004, "coupling_taken_at": "Ge_Si–v_O(-2)", "Sommerfeld_factor_at_300_K": 3.5e-05, "coefficient_at_300_K_cm³_per_s": 6.1e-16, "cross_section_cm²": {"150 K": "under 1e-24", "450 K": 5.3e-22}, "its_activation_energy_near_300_K_eV": 0.19}}, "hole_capture": {"reaction": "Ge_Si–v_O(-2) + h⁺ → Ge_Si–v_O(-1)", "centre": "attractive", "energy_released_eV": {"HSE06": 7.29, "DD-r²SCAN": 9.32, "HISS": 8.2, "r²SCAN": 6.42}, "barrier_on_the_curves_eV": {"HSE06": "over 2.5", "DD-r²SCAN": "over 2.5", "HISS": "over 2.5", "r²SCAN": "over 2.5"}, "Marcus's_barrier_eV": {"HSE06": "over 2.5", "DD-r²SCAN": "over 2.5", "HISS": "over 2.5", "r²SCAN": "over 2.5"}, "emitted_light_eV": {"HSE06": 5.85, "DD-r²SCAN": 7.75, "HISS": 6.66, "r²SCAN": 5.04}, "its_width_at_0_K_eV": {"HSE06": 0.6, "DD-r²SCAN": 0.59, "HISS": 0.6, "r²SCAN": 0.6}, "doubts_on_the_cross_section": "In HSE06 the capture releases over three times its relaxation energy, where one vibration gives far too little, and other routes usually take over. An attractive centre often captures much faster through its hydrogen-like states.", "direct_multiphonon_cross_section_at_300_K_cm²": {"HSE06": "under 1e-24", "HISS": "under 1e-24", "r²SCAN": "under 1e-24"}, "in_HSE06": {"coupling_eV_per_u½Å": 0.019, "coupling_taken_at": "Ge_Si–v_O(-1)", "Sommerfeld_factor_at_300_K": 130.0}}, "agreement_between_methods": {"the_level_lies": {"in the gap's upper half": "HSE06, DD-r²SCAN, HISS and r²SCAN"}, "the_lower_barrier_on_the_curves_is": {"the electron's": "HSE06, DD-r²SCAN, HISS and r²SCAN"}, "the_electron's_capture_is": {"not inverted": "HSE06, DD-r²SCAN, HISS and r²SCAN"}, "the_hole's_capture_is": {"inverted": "HSE06, DD-r²SCAN, HISS and r²SCAN"}, "range_of_λ_among_the_hybrids_as_percent_of_its_mean": 9}, "atoms_in_HSE06": {"orbital_that_takes_the_carrier": "By Löwdin's projections at x = 0.5 and one k-point, which can make like atoms differ, it has 38% on Ge1 (mostly s), 34% on Si1 (mostly s) and 8% on O3 (mostly p), and 1% on the half of the atoms that is furthest from the defect.", "bonds_and_near_distances_that_change_most_Å_from_-1_to_-2": ["Si1–Ge1 2.620 → 2.789", "O3–Ge1 1.873 → 2.002", "O1–Ge1 1.844 → 1.932", "O2–Ge1 1.845 → 1.919", "Si1–O5 1.645 → 1.717", "Si1–O4 1.655 → 1.726"], "shortest_distances_between_a_vacancy's_neighbours_Å": ["Si–Ge 2.62 → 2.79 (3.06 in the perfect crystal)"], "columns": "atom | place at x = 0, in Å from the defect's middle | move to x = 1, in Å | moments at x = 0 and 1, in μB | Bader charges likewise", "nearest_atoms": ["Ge1 | 0.28 -0.46 0.24 | 0.17 0.09 0.06 | 0.36 0.00 | 1.54 1.31", "Si1 | -1.27 0.88 -1.39 | -0.15 0.00 0.05 | 0.30 0.00 | 2.37 1.92", "O1 | -0.72 -1.29 1.55 | 0.05 0.01 0.03 | 0.02 0.00 | -1.54 -1.56", "O2 | 0.28 -1.90 -0.91 | 0.00 0.06 -0.01 | 0.01 0.00 | -1.54 -1.56", "O3 | 1.99 -0.92 0.87 | 0.16 -0.38 -0.03 | 0.10 0.00 | -1.55 -1.58", "O4 | -0.25 1.63 -2.45 | -0.08 0.00 0.01 | 0.02 0.00 | -1.68 -1.68", "O5 | -2.15 2.09 -0.71 | -0.18 0.17 -0.20 | 0.03 0.00 | -1.68 -1.69", "O6 | 2.29 -2.63 2.91 | 0.17 -0.07 0.16 | 0.00 0.00 | -1.68 -1.68"]}, "curves_in_HSE06": {"columns": "x | Q in u½Å | the cell's energy in eV above its own minimum, of Ge_Si–v_O(-1) | of Ge_Si–v_O(-2). Brackets mark a point that the curve leaves out, as one charge's electrons are changing their state there or before it, and a dash one that wasn't obtained.", "points": ["-1.69 | -7.00 | 2.546 | –", "-1.19 | -4.95 | 1.375 | (3.266)", "-0.76 | -3.17 | 0.587 | (2.560)", "-0.36 | -1.49 | 0.134 | (1.851)", "0.00 | 0.00 | 0.000 | 1.146", "0.25 | 1.04 | 0.068 | 0.682", "0.50 | 2.08 | 0.273 | 0.315", "0.75 | 3.11 | 0.620 | 0.081", "1.00 | 4.15 | 1.108 | 0.000", "1.33 | 5.53 | 1.971 | 0.148", "1.67 | 6.91 | 3.091 | 0.605", "2.01 | 8.33 | 4.492 | 1.404", "2.36 | 9.81 | 6.232 | 2.604"]}, "host_crystal": {"primitive_cell_Å": ["4.9192 0.0000 0.0000", "-2.4596 4.2602 0.0000", "0.0000 0.0000 5.4160"], "supercell_matrix": [[-2, 1, 0], [-2, -3, 0], [2, 1, 2]], "nearest_image_Å": 13, "means_over_directions_in_r²SCAN": {"optical_permittivity": 2.4, "static_permittivity": 4.5, "mean_longitudinal_optical_phonon_meV": 124}, "masses_of_one_band_and_valley_in_HSE06": {"electron": {"density_of_states": 0.49, "harmonic_mean": 0.49}, "hole": {"density_of_states": 4.2, "harmonic_mean": 3.0}}}, "notes_on_the_results": {"notes_with_values_in_HSE06_unless_they_name_another_method": ["The search for starts, in HSE06 or r²SCAN, met a state a little under its own lowest Ge_Si–v_O(-1), at this charge or another, in which the host had rearranged further or another defect had formed. That state wasn't taken as a start.", "The search for starts, in HSE06 or r²SCAN, met a state well under its own lowest Ge_Si–v_O(-2), at this charge or another, in which the host had rearranged further or another defect had formed. That state wasn't taken as a start.", "In DD-r²SCAN an atom ended over 0.25 Å from its start, so the values are for another structure than HSE06's.", "A level that involves a strongly relaxed state can depend on the cell. "]}, "run_times": ["HSE06 relaxation and search for lower electronic states in our DFT code, 3 runs (143 atoms): 17 to 22 s each on one H100.", "HSE06 in our DFT code: both charges' relaxations, the points of both curves, and the searches for lower electronic states (143 atoms): 113 s on one H100.", "HSE06 relaxation of the perfect supercell, and band edges in the primitive cell, in our DFT code (144 atoms): 15 s on one H200.", "HSE06 electron–phonon couplings with the band edges in our DFT code (143 atoms): 111 s on one H100.", "DD-r²SCAN in our DFT code: both charges' relaxations, the points of both curves, and the searches for lower electronic states (143 atoms): 190 s on one H100.", "DD-r²SCAN relaxation of the perfect supercell, and band edges in the primitive cell, in our DFT code (144 atoms): 14 s on one H200.", "HISS in our DFT code: both charges' relaxations, the points of both curves, and the searches for lower electronic states (143 atoms): 159 s on one H100.", "HISS relaxation of the perfect supercell, and band edges in the primitive cell, in our DFT code (144 atoms): 24 s on one H200.", "r²SCAN in our DFT code: both charges' relaxations, the points of both curves, and the searches for lower electronic states (143 atoms): 610 s on 32 vCPUs (AMD EPYC 9755).", "r²SCAN relaxation of the perfect supercell, and band edges in the primitive cell, in our DFT code (144 atoms): 10 s on 32 vCPUs (AMD EPYC)."]}